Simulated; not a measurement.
{"formula": "SnSb3(PO4)4", "space_group": "Pm", "property": "orbital make-up of the electronic states", "method": {"name": "r²SCAN, with Löwdin's projections of the states", "program": "our DFT code", "known_error": "In our tests on 61 crystals, our DFT code and VASP agreed within 0.05 eV on a centre and 1 point on a share nine times in ten, but another choice of orbitals often changes a share by 10 to 60% of itself, and typically moves a centre by 0.1 eV, or by 0.3 for an early metal's d and 0.7 for a metal's p."}, "notes": ["Our DFT code projects the states on free atoms' orbitals, made orthogonal by Löwdin's method, and our own script averages over energy, so counts and shares are approximate.", "A shell's centre is the mean energy of the middle 80% of its filled states, over all its element's atoms, and its marks are the means around their 10% and 90% points. Its count includes its share of the bonds, so a formally empty shell has one too.", "What a shell has below the lowest energy that is counted, as in the 2s bands of N, O and F, is left out, so its count can be short.", "Energies are from the valence-band top, and states are counted down to −12 eV, or −17 for Sn 5s and Sb 5s. A shell may have gaps between its marks, so its centre is a mean and needn't be a level. Weight in a distant band can pull a mark far out, and the centre too.", "The shares of the highest filled and the lowest empty state are means over any states that are degenerate with them. Those within 0.3 eV can differ, since a flatter band nearby can outweigh that state.", "The rest of the states lies in shells that aren't named, such as most elements' outer s, or in no orbital, as between the atoms.", "These states are calculated without spin–orbit coupling, which would split Sb 5p and Sn 5p.", "The remaining notes are on the crystal's structure and ground state.", "r²SCAN can choose the wrong magnetic order, or give one to a crystal that really has none."], "caution": "The crystal's structure or ground state is in some doubt; see the notes after the results.", "values": {"filled_shells": {"Sn 5s": {"electrons_per_atom": 1.2, "centre_eV": -5.01, "lower_mark_eV": -9.6, "upper_mark_eV": 0.0}, "Sn 5p": {"electrons_per_atom": 1.1, "centre_eV": -4.55, "lower_mark_eV": -8.1, "upper_mark_eV": -0.2}, "Sb 5s": {"electrons_per_atom": 1.7, "centre_eV": -6.28, "lower_mark_eV": -10.7, "upper_mark_eV": -0.8}, "Sb 5p": {"electrons_per_atom": 1.4, "centre_eV": -4.68, "lower_mark_eV": -8.1, "upper_mark_eV": -1.1}, "P 3p": {"electrons_per_atom": 1.1, "centre_eV": -6.11, "lower_mark_eV": -8.2, "upper_mark_eV": -3.8}, "O 2p": {"electrons_per_atom": 5.0, "centre_eV": -3.96, "lower_mark_eV": -7.9, "upper_mark_eV": -1.6}}, "shares_within_0.3_eV_of_the_valence_band_top_percent": {"O 2p": 39, "Sn 5s": 34, "Sn 5p": 17, "Sb 5p": 2, "Sb 5s": 2, "P 3p": 1, "the rest": 4}, "shares_within_0.3_eV_of_the_conduction_band_bottom_percent": {"Sn 5s": 45, "O 2p": 31, "Sn 5p": 16, "Sb 5p": 2, "P 3p": 1, "the rest": 5}, "shares_of_the_highest_filled_state_percent": {"O 2p": 41, "Sn 5s": 33, "Sn 5p": 17, "Sb 5s": 2, "Sb 5p": 2, "P 3p": 1, "the rest": 4}, "shares_of_the_lowest_empty_state_percent": {"Sn 5s": 45, "O 2p": 29, "Sn 5p": 16, "Sb 5p": 3, "P 3p": 1, "the rest": 6}}, "structure": {"cell": {"a": 5.173, "b": 6.716, "c": 9.555, "beta": 89.17}, "sites": [["Sn", "1a", 0.1983, 0, -0.0249], ["Sb", "1a", 0.0121, 0, 0.4665], ["Sb", "1b", 0.6971, 0.5, 0.1516], ["Sb", "1b", 0.4996, 0.5, 0.6473], ["P", "1a", 0.6606, 0, 0.1959], ["P", "1a", 0.5392, 0, 0.6928], ["P", "1b", 0.1428, 0.5, 0.9178], ["P", "1b", 0.0432, 0.5, 0.4196], ["O", "1a", 0.3693, 0, 0.1644], ["O", "1a", 0.5357, 0, 0.8537], ["O", "1a", 0.6727, 0, 0.3572], ["O", "1a", 0.8318, 0, 0.6525], ["O", "1b", 0.334, 0.5, 0.4583], ["O", "1b", 0.8511, 0.5, 0.9588], ["O", "1b", 1.0407, 0.5, 0.2571], ["O", "1b", 1.1512, 0.5, 0.7562], ["O", "2c", 0.2791, 0.3168, 0.9772], ["O", "2c", 0.4005, 0.1827, 0.6339], ["O", "2c", 0.801, 0.182, 0.1331], ["O", "2c", 0.9034, 0.317, 0.4778]], "relaxed_in": "r²SCAN", "starting_structure": "a calculated one from the Alexandria database"}, "ground_state": {"method": "r²SCAN", "program": "our DFT code", "energy_above_hull_meV_per_atom": 55, "magnetic_order": "antiferromagnetic"}, "notes_on_the_results": {"notes": ["The remaining notes are on the crystal's structure and ground state.", "The crystal's relaxation moved far from the starting structure.", "Each spin is spread over several atoms or lies between them. The spin density's absolute value adds up to 0.97 μB per formula unit, and the moments within atomic spheres, without their signs, to 0.36. The state that counts as parallel spins has a net moment of 1.00 μB per formula unit.", "Where a spin is spread over several atoms, as here, the gap in r²SCAN was typically about half of HSE06's in our tests."]}, "run_times": {"this_property": ["Our DFT code, r²SCAN single point with density of states (48 atoms, 48 k-points, 384-point k-mesh for the density of states, spin-polarised): 21 min on 16 vCPUs (Intel Xeon)."]}}